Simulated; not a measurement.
{"formula": "Sc8In2Ga", "space_group": "Immm", "property": "magnetic ground state among collinear orders", "method": {"name": "r²SCAN", "program": "dft", "known_error": "On metals with no moment on V to Ni or in an f shell in our tests, it told rightly whether a magnet has a net moment or is an antiferromagnet in 4 of 7, gave moments to 7 of 18 that have no magnetic order, and made weak magnets' moments several times too large. Its competing phases and elements may have used any of our builds. Put on one zero, their energies agreed within 0.13 meV per atom in nine of ten, but about one magnetic run in fifty ended in another state."}, "notes": ["The moments are spins alone, and a site's is that within a sphere whose radius is about 0.4 of its atom's shortest bond.", "A label such as Sc1 counts that element's sites, in the structure's order.", "The polarisation is averaged over about 0.1 eV.", "r²SCAN can give a metal moments that are too large, or that the real one lacks, and can choose the wrong order."], "caution": "Some of these results are doubtful; see the notes after them.", "values": {"magnetic_order": "ferromagnetic", "kind_of_order_is_decided_in_this_method": true, "net_moment_μB_per_formula_unit": 4.91, "magnetisation_T": 0.23, "site_moments_μB": {"Sc1": 0.28, "Sc2": 0.56, "Sc3": 0.36, "In": -0.08, "Ga": -0.04}, "spin_polarisation_at_fermi_level_percent": 35, "list_of_orders": [{"order": "parallel spins", "energy_meV_per_magnetic_atom": 0}, {"order": "spins opposed in half of the Sc2–Sc3 pairs at 3.17 Å and none of the Sc3–Sc3 pairs at 3.54 Å (0.3 μB on only 3/4 of the Sc)", "energy_meV_per_magnetic_atom": 15.2}, {"order": "spins opposed in half of the Sc2–Sc3 pairs at 3.17 Å and all of the Sc3–Sc3 pairs at 3.54 Å (0.2 μB on only 3/4 of the Sc)", "energy_meV_per_magnetic_atom": 15.7}]}, "structure": {"cell": {"a": 5.017, "b": 6.666, "c": 15.174}, "sites": [["Sc", "4g", 0, 0.2503, 0], ["Sc", "4i", 0, 0, 0.1885], ["Sc", "8l", 0, 0.2342, 0.3641], ["In", "4j", 0.5, 0, 0.3151], ["Ga", "2b", 0, 0.5, 0.5]], "relaxed_in": "r²SCAN", "starting_structure": "a calculated one from the Alexandria database"}, "ground_state": {"method": "r²SCAN", "program": "dft", "energy_above_hull_meV_per_atom": 104}, "notes_on_the_results": {"notes": ["By their coarse meshes of k-points, the list's energies can be several meV off.", "This is the lowest state found from 22 collinear starts. The list's distances and energies, per Sc, are from rougher runs with fewer k-points, on the structure relaxed from parallel spins. With the two compared states relaxed and with the full k-points, the best other state lies 12.9 meV per Sc higher. The list leaves out further states, from +20 up."]}}